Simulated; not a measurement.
{"formula": "InP", "space_group": "F-43m", "property": "a dopant's or impurity's charge states, levels and formation energy", "of": {"defect": "interstitial H"}, "series": ["Guests between the atoms in InP (F-43m)", "H between the atoms in different crystals"], "results": {"r²SCAN+rVV10": {"method": {"name": "r²SCAN+rVV10 supercell at one k-point, searched from several starting structures in PBEsol, corrected for its size, and set against HSE06's band edges, with the energies of the states that are stable or nearly so from a larger supercell of 128 atoms at four k-points", "program": "VASP 6.6.1 for the supercells and the alignment of the band edges, and our DFT code for the host's permittivities, gap in HSE06 and competing phases, with our own scripts for the search, the relaxations and the size correction", "known_error": "As it's run here, 10 levels of interstitial hydrogen were 0.07 eV from measured ones on average, or 25% of their mean depth, and mostly too deep. The tests of the method as it's run here weren't blind: the calculation, and our rules for which values count, were refined after results on those cases had been seen, though nothing was fitted to them. With earlier builds and no larger supercell, a blind test passed our mark on hydrogen in eight semiconductors, whose depths were 0.07 eV from measured ones on average (17% of the mean depth). Formation energies were checked only for 8 interstitial 3d metals in Si, and were 0.43 eV (16%) from measured ones on average, and mostly too low.", "formation_energies": "They are VASP's, all raised by 0.01 eV, which is our DFT code's difference from it on single points at a charge of +1, each with its own elements. That is because VASP's PAW files here are lighter."}, "values": {"host_band_gap_in_HSE06_eV": 1.42, "stable_charges": [1, -1], "transition_levels": [{"charges": "+1/-1", "above_valence_band_eV": 1.22, "below_conduction_band_eV": 0.2}], "formation_energy_with_fermi_level_at_valence_band_top_eV": {"+1": 0.91, "-1": 3.34}, "formation_energy_with_fermi_level_in_mid_gap_eV": 1.61, "growth_for_these_energies": {"favours_the_defect": "most", "chemical_potentials_from_elements_at_0_K_eV": {"H": -0.71}, "in_equilibrium_with": ["H₂ gas at 1000 K and 1 bar"]}}, "bader_charges": {"method": "Bader's partition of r²SCAN+rVV10's density in our DFT code, on VASP's structures and spins, in units of e. They are usually much smaller than formal charges.", "by_the_cell's_charge": {"+1": {"guest": -0.58, "nearest_neighbours": [{"element": "P", "count": 1, "mean_charge": -0.12, "in_the_perfect_crystal": -0.97}]}, "−1": {"guest": -0.55, "nearest_neighbours": [{"element": "In", "count": 3, "mean_charge": 1.03, "in_the_perfect_crystal": 0.97}]}}}, "second_code": {"method": "Our DFT code repeated the stable states in r²SCAN+rVV10 as single points on VASP's structures and spins, with its own PAW files and its own energies of the elements. It then searched each for a lower electronic state, with the spin free and the atoms held. The structures, the band edges, any change in a larger supercell and any hydrogen-like estimate are taken from the first calculation, so those aren't checked.", "levels_above_valence_band": {"(+1/−1)": {"VASP_eV": 1.22, "dft_eV": 1.21, "difference_as_percent_of_the_gap": -0.5}}, "formation_energy_from_the_elements_in_mid_gap": {"VASP_eV": 0.89, "dft_eV": 0.9, "difference_as_percent": 1.3}, "search_by_charge": {"+1": "It found no state more than 0.05 eV lower.", "−1": "It found no state more than 0.05 eV lower."}}, "g0w0": {"method": "Our DFT code ran G₀W₀ from r²SCAN, without spin–orbit coupling, on the host's own cell, with a k-mesh of 4×4×4, and on the defect's closed shells, with the supercell's 54 sites and one k-point. A closed shell's quasiparticle gives the level with the atoms held, and our own code corrects that for the cell's size, taking its charge as a point. VASP's energy of the relaxation that follows is added where an electron leaves, and subtracted where one arrives. A level that takes several electrons at once is the mean of its steps. These levels weren't converged in the cell's size or checked against measurements, and a d or f level can depend strongly on the functional from which G₀W₀ starts.", "host's_gap_eV": 1.41, "levels": {"(+1/−1)": {"r²SCAN+rVV10's_level_as_percent_of_HSE06's_gap": 86, "G₀W₀'s_level_above_its_valence_band_eV": 1.28, "as_percent_of_its_gap": 91, "steps": [{"from_charge": 1, "to_charge": 0, "G₀W₀'s_level_with_the_atoms_held_eV": 2.19, "r²SCAN+rVV10's_relaxation_energy_eV": 0.6, "doubt": "Relaxed from its copy nearest the initial structure, the final state lies 0.12 eV higher in this supercell, so the relaxation energy is unsure by at least that difference.", "change_in_a_larger_supercell_eV": 0.02}, {"from_charge": -1, "to_charge": 0, "G₀W₀'s_level_with_the_atoms_held_eV": 0.27, "r²SCAN+rVV10's_relaxation_energy_eV": 0.74, "doubt": "Relaxed from its copy nearest the initial structure, the final state lies 0.11 eV higher in this supercell, so the relaxation energy is unsure by at least that difference.", "change_in_a_larger_supercell_eV": -0.07}]}}}}, "HSE06": {"method": {"name": "HSE06 supercell at one k-point, with the atoms relaxed from where r²SCAN+rVV10 left them after a search in PBEsol, and corrected for its size, with r²SCAN+rVV10's changes of energy in a larger supercell of 128 atoms at four k-points", "program": "Our DFT code, after the semilocal runs in VASP 6.6.1, with our own scripts for the search, the relaxations and the size correction", "known_error": "As it's run here, 10 levels of interstitial hydrogen were 0.06 eV from measured ones on average, or 23% of their mean depth. The tests of the method as it's run here weren't blind: the calculation, and our rules for which values count, were refined after results on those cases had been seen, though nothing was fitted to them. With an earlier build of VASP, no larger supercell and the atoms held, a blind test passed our mark on hydrogen in eight semiconductors, whose depths were 0.09 eV from measured ones on average (20% of the mean depth)."}, "values": {"host_band_gap_eV": 1.42, "stable_charges": [1, -1], "transition_levels": [{"charges": "+1/-1", "above_valence_band_eV": 1.3, "below_conduction_band_eV": 0.12}]}}, "DD-RSH-CAM": {"method": {"name": "DD-RSH-CAM supercell at one k-point, with the atoms relaxed from where r²SCAN+rVV10 left them after a search in PBEsol, and corrected for its size, with r²SCAN+rVV10's changes of energy in a larger supercell of 128 atoms at four k-points", "program": "Our DFT code, after the semilocal runs in VASP 6.6.1, with our own scripts for the search, the relaxations and the size correction", "known_error": "As it's run here, 10 levels of interstitial hydrogen were 0.18 eV from measured ones on average, or 67% of their mean depth, and mostly too deep. We count that as a miss. The tests of the method as it's run here weren't blind: the calculation, and our rules for which values count, were refined after results on those cases had been seen, though nothing was fitted to them. With an earlier build of VASP, no larger supercell and the atoms held, a blind test passed our mark on hydrogen in eight semiconductors, whose depths were 0.13 eV from measured ones on average (29% of the mean depth)."}, "values": {"host_band_gap_eV": 1.45, "stable_charges": [1, -1], "transition_levels": [{"charges": "+1/-1", "above_valence_band_eV": 1.32, "below_conduction_band_eV": 0.13}]}}}, "agreement": "The functionals r²SCAN+rVV10, HSE06 and DD-RSH-CAM agree that this defect can turn positive (a donor level) or negative (an acceptor level), and that it is stable at a charge of +1 and −1. A level counts here however deep it is, and needn't dope the crystal. The one level that can be compared is (+1/−1): r²SCAN+rVV10, HSE06 and DD-RSH-CAM put it 86%, 92% and 91% of the way up their gaps, and differ by 6% of the gap. These results aren't independent: the hybrids start from r²SCAN+rVV10's structures and spins, or from each other's, and try no other charge, and r²SCAN+rVV10 takes HSE06's band edges.", "formation_energy_from_the_elements_in_mid_gap": {"about": "The guest comes from its element at 0 K, and any atom that it replaces returns to its own, so no compound limits their chemical potentials. The Fermi level is in the middle of HSE06's gap, and each method has its own lowest charge there. The elements have r²SCAN's structures and magnetic orders in each method, but for weak moments and moves worth under 0.05 eV, and any change that r²SCAN found in a larger supercell is added in each. Unless it's noted otherwise, the r²SCAN and rev-vdW-DF2 values are VASP's, shifted by our DFT code's difference from it on single points in r²SCAN. The HSE06 value comes from the same code and supercells as its levels, with no dispersion forces. The rev-vdW-DF2 value comes from single points in VASP on r²SCAN's structures and spins, at each charge within 0.5 eV of the lowest in r²SCAN. HSE06's and rev-vdW-DF2's formation energies haven't been checked against measurements.", "r²SCAN+rVV10": {"program": "VASP, shifted towards our DFT code", "charge": 1, "energy_eV": 0.9}, "HSE06": {"program": "our DFT code", "charge": 1, "energy_eV": 0.89, "by_charge_with_fermi_level_at_valence_band_top_eV": {"+1": 0.18, "−1": 2.77}}, "rev-vdW-DF2": {"program": "VASP, shifted towards our DFT code", "charge": 1, "energy_eV": 0.98}, "agreement": {"on_the_sign": "they agree", "spread_eV": 0.09, "spread_as_percent_of_the_mean_size": 10}}, "explaining_quantities": {"about": "These are for the first supercell, and the charges that came out stable, except those whose energy is only an estimate. Each functional relaxes from the last one's structure, and stops once it's predicted to gain under 8 meV more (16 in r²SCAN, after its first step), so distances may be a few hundredths of an Å off its own minimum, or still the last one's. One k-point can split bonds that should be equal, by as much as 6% for a soft centre in a narrow gap, and so a splitting of that size doesn't show a real distortion. A guest's move off its site may be false too. Orbitals are Kohn–Sham ones at the supercell's one k-point, which misses the band edges, and count from that functional's own valence-band top with no correction for the cell's charge, so they aren't transition levels. The nearest atoms needn't all be bonded.", "host_band_edges_on_r²SCAN+rVV10's_structure_with_the_mean_potentials_aligned": {"r²SCAN+rVV10": {"valence_band_top_eV": 0.0, "conduction_band_bottom_eV": 1.06}, "HSE06": {"valence_band_top_eV": -0.24, "conduction_band_bottom_eV": 1.18}}, "host_static_permittivity_in_r²SCAN_principal_values": [12.5, 12.5, 12.5], "r²SCAN+rVV10": {"moments_and_shares": "within VASP's atomic spheres", "by_charge": {"+1": {"nearest_atoms_Å": {"P": [1.39], "In": [2.12, 3.05, 3.18]}, "largest_move_of_a_host_atom_Å": 0.6, "the_cell's_moment_μB": 0, "highest_filled_orbital": {"eV": -0.18, "percent_on_the_guest": 0}, "lowest_empty_orbital": {"eV": 1.86, "percent_on_the_guest": 2}}, "-1": {"nearest_atoms_Å": {"In": [2.09, 2.21, 2.54, 2.65]}, "largest_move_of_a_host_atom_Å": 0.36, "the_cell's_moment_μB": 0, "highest_filled_orbital": {"eV": 0.01, "percent_on_the_guest": 25}, "lowest_empty_orbital": {"eV": 2.17, "percent_on_the_guest": 0}}}}, "HSE06": {"moments_and_shares": "Hirshfeld's and Voronoi's, in our DFT code", "by_charge": {"+1": {"nearest_atoms_Å": {"P": [1.42], "In": [2.13, 3.07, 3.19]}, "largest_move_of_a_host_atom_Å": 0.61, "the_cell's_moment_μB": 0, "highest_filled_orbital": {"eV": -0.23, "percent_on_the_guest": 0}, "lowest_empty_orbital": {"eV": 2.31, "percent_on_the_guest": 12}}, "-1": {"nearest_atoms_Å": {"In": [2.1, 2.22, 2.53, 2.61]}, "largest_move_of_a_host_atom_Å": 0.37, "the_cell's_moment_μB": 0, "highest_filled_orbital": {"eV": -0.04, "percent_on_the_guest": 28}, "lowest_empty_orbital": {"eV": 2.61, "percent_on_the_guest": 0}}}}, "DD-RSH-CAM": {"moments_and_shares": "Hirshfeld's and Voronoi's, in our DFT code", "by_charge": {"+1": {"nearest_atoms_Å": {"P": [1.43], "In": [2.12, 3.07, 3.2]}, "largest_move_of_a_host_atom_Å": 0.61, "the_cell's_moment_μB": 0, "highest_filled_orbital": {"eV": -0.23, "percent_on_the_guest": 0}, "lowest_empty_orbital": {"eV": 2.38, "percent_on_the_guest": 12}}, "-1": {"nearest_atoms_Å": {"In": [2.1, 2.22, 2.52, 2.6]}, "largest_move_of_a_host_atom_Å": 0.38, "the_cell's_moment_μB": 0, "highest_filled_orbital": {"eV": -0.08, "percent_on_the_guest": 27}, "lowest_empty_orbital": {"eV": 2.69, "percent_on_the_guest": 0}}}}}, "structure": {"host": {"relaxed_in": "r²SCAN+rVV10", "relaxed_by": "our DFT code", "cell": {"a": 5.886}, "sites": [["In", "4a", 0, 0, 0], ["P", "4c", 0.25, 0.25, 0.25]], "starting_structure": "a measured one from the Crystallography Open Database"}, "defect_in_r²SCAN+rVV10": {"supercell_vectors_Å": [[-8.829, 0.0, 8.829], [0.0, 8.829, 8.829], [-8.829, 8.829, 0.0]], "the_16_nearest_atoms_from_the_guest_by_charge_Å": {"+1": [["P", -0.67, -0.79, 0.92], ["In", 1.37, 1.25, -1.03], ["In", -2.04, -2.15, -0.76], ["In", -2.0, 0.94, 2.28], ["In", 1.09, -2.08, 2.26], ["P", -0.49, 2.4, -2.22], ["P", 2.52, -0.61, -2.21], ["P", 2.53, 2.39, 0.83], ["P", -3.42, -0.58, -2.19], ["P", -0.47, -3.53, -2.18], ["P", -3.41, 2.36, 0.75], ["In", -1.93, 0.86, -3.67], ["In", 0.98, -2.05, -3.66], ["In", -1.93, 3.86, -0.69], ["P", 2.5, -3.53, 0.75], ["P", -0.46, 2.36, 3.71]], "-1": [["In", -1.23, 1.13, -1.27], ["In", 1.34, 1.17, 1.31], ["In", -1.4, -1.57, 1.43], ["In", 1.5, -1.61, -1.47], ["P", 0.04, 2.93, 0.01], ["P", -2.99, -0.16, 0.04], ["P", -0.01, -0.16, 3.01], ["P", 0.09, -0.17, -3.01], ["P", 3.03, -0.16, -0.04], ["P", 0.04, -3.1, -0.01], ["In", -1.45, 4.32, 1.49], ["P", -2.8, 2.68, -2.85], ["In", 1.52, 4.32, -1.48], ["In", -4.41, 1.34, 1.49], ["In", -1.46, 1.34, 4.44], ["In", 1.52, 1.34, -4.44]]}}}, "notes": {"on all the methods": ["Charges from +1 to −1 were calculated, in a supercell of 54 atoms whose images lie 12.5 Å apart. There, at one mean-value k-point, away from Γ, VASP relaxed 54 defect structures with PBEsol, and then, with r²SCAN+rVV10, the best at each charge that the defect held. A relaxation stops, often at its first step in the second functional, once it is predicted to gain under 4 meV more in the first or 8 meV in the second (16 after its first step), and that gain is counted. One that runs out of steps may have up to 50 meV left. The size correction (after Kumagai and Oba) uses a static permittivity of 12.5. Of the structures in PBEsol, 36 began from random places, at charges of +1, 0 and −1. Where PBEsol left other forms near the best there, the lowest few were relaxed in r²SCAN+rVV10 too. Last, four in PBEsol began from the best structure of a nearby charge. That stage, with its finds carried to nearby charges, lowered the first supercell's own state by 0.19 eV at +1. Since the first supercell's size can decide between close structures, three more of them, at a charge of +1, were relaxed in r²SCAN+rVV10 in a larger one too. No clearly lower state came of that.", "Only the nearest neighbours are listed, so longer bonds may be left out.", "Every value leaves out spin–orbit coupling, which in r²SCAN+rVV10 narrows the host's gap by 0.03 eV (3%).", "The host was relaxed with its symmetry kept. On a coarser k-mesh that both codes took, VASP's gap with the supercell's PAW files differs from our DFT code's in HSE06 by −0.004 eV (−0.2%), and in DD-RSH-CAM by −0.016 eV (−1.1%).", "DD-RSH-CAM's share of exact exchange comes from the electronic permittivity in r²SCAN, and wasn't made self-consistent. Fitted to the screening in the random-phase approximation on r²SCAN's bands, its inverse range is 1.20 Å⁻¹.", "The search can still miss a lower structure. In 91 settled defects of a random sample, twelve further random starting structures at each charge that they held lowered the least energy at some Fermi level by over 0.1 eV in 11, in r²SCAN's first supercell. The median of those falls was 0.4 eV (17% of the gap), and the largest 1.9 eV. Counting unstable charges too, 27 of 424 states fell by over 0.1 eV. This record's values include no such further random structures.", "At a charge of +1, the stage with random starts replaced the search's earlier state, for a gain of under 0.5 eV. That earlier state may not have gone on to any larger supercell or hybrid, where it could be the lower. ", "To scale any error here, 0.1 eV is 7.1% of this crystal's gap in HSE06. The tests and other runs of ours that the methods' notes cite mostly used earlier builds of the programs."], "on r²SCAN+rVV10": ["Aligned by the mean electrostatic potential, HSE06's valence-band top lies 0.24 eV below r²SCAN+rVV10's, and its conduction-band bottom 0.12 eV above r²SCAN+rVV10's, whose gap is 1.06 eV with the supercell's settings. Unless it is said below, a deep level stays put while those edges move, so its depth changes by that edge's shift.", "With r²SCAN+rVV10, VASP also relaxed the states that are stable or nearly so in a larger supercell, of 128 atoms whose images lie 16.6 Å apart, and corrected them likewise. That changed their energies by +0.04 eV at +1, +0.06 eV at 0 and −0.01 eV at −1. In that cell they and the perfect crystal were last relaxed with four k-points in place of one, which by itself changed their energies by up to 0.02 eV. The results include those changes, while the structures are the first cell's. Any other charge takes the change of the nearest one that was repeated. Counting from the valence-band top, the first cell alone gave (+1/−1) at 1.24 eV.", "The level (+1/−1) takes more than one electron at once (negative U), and there the charge 0 lies 0.19 eV higher by a hydrogen-like estimate.", "At a charge of +1, it has 1 P at 1.39 Å. At a charge of −1, it has 3 In at 2.09 to 2.54 Å.", "H₂ is taken as no richer than at 1000 K and 1 bar, and all else is at 0 K.", "The chemical potentials rest on energies at 0 K in r²SCAN+rVV10, by our DFT code, of the elements, the host and any competing phases, each relaxed within its symmetry and searched for lower magnetic states in small cells. Those phases were picked from lists of known and predicted crystals by earlier calculations and learned potentials' estimates, so one may have been missed. Unmeasured cells that seem to be only the host with a little of the guest weren't counted."], "on HSE06": ["Our DFT code then relaxed the perfect cell and three of the defect's structures in HSE06, on the same lattice but without dispersion forces. The perfect cell's atoms hardly moved. The valence-band top is the perfect cell's highest level, moved by HSE06's step from its k-point to the true top, and the gap of 1.4 eV is HSE06's by our DFT code.", "At each structure's end our DFT code searched for a lower electronic state, with the net spin free. The atoms were held in that search, so it can miss a state that is lower only once they have moved. For the states that count it found none more than 0.03 eV lower.", "With r²SCAN+rVV10, VASP also relaxed the states that are stable or nearly so in a larger supercell, of 128 atoms whose images lie 16.6 Å apart, and corrected them likewise. That changed their energies by +0.04 eV at +1, +0.06 eV at 0 and −0.01 eV at −1. In that cell they and the perfect crystal were last relaxed with four k-points in place of one, which by itself changed their energies by up to 0.02 eV. HSE06 wasn't run in that cell, and its energies at those charges are given the same changes. Any other charge takes the change of the nearest one that was repeated.", "As the Fermi level rises through the gap, the defect's charge goes from +1 to −1. (+1/−1) lies 1.30 eV above the valence-band top and 0.12 eV below the conduction-band bottom. It takes more than one electron at once (negative U), and there the charge 0 lies 0.11 eV higher by a hydrogen-like estimate.", "Counting from the valence-band top, the study from r²SCAN+rVV10's energies, in the same gap, has (+1/−1) at 1.22 eV.", "At a charge of +1, it has 1 P at 1.42 Å. At a charge of −1, it has 3 In at 2.10 to 2.53 Å.", "The defect's own relaxation in HSE06 gained 0.01 eV at +1, 0.01 eV at 0 and 0.00 eV at −1.", "From H₂ gas at 1000 K and 1 bar, whatever else that would form, H⁺ costs 0.89 eV with the Fermi level at the valence-band top."], "on DD-RSH-CAM": ["Our DFT code then relaxed the perfect cell and three of the defect's structures in DD-RSH-CAM, on the same lattice but without dispersion forces. The perfect cell's atoms hardly moved. The valence-band top is the perfect cell's highest level, moved by DD-RSH-CAM's step from its k-point to the true top, and the gap of 1.5 eV is DD-RSH-CAM's by our DFT code. DD-RSH-CAM's share of exact exchange falls from 100% at short range to 10% at long range, which is the inverse of the crystal's electronic permittivity, and is half way between at 0.4 Å.", "At each structure's end our DFT code searched for a lower electronic state, with the net spin free. The atoms were held in that search, so it can miss a state that is lower only once they have moved. For the states that count it found none more than 0.03 eV lower.", "With r²SCAN+rVV10, VASP also relaxed the states that are stable or nearly so in a larger supercell, of 128 atoms whose images lie 16.6 Å apart, and corrected them likewise. That changed their energies by +0.04 eV at +1, +0.06 eV at 0 and −0.01 eV at −1. In that cell they and the perfect crystal were last relaxed with four k-points in place of one, which by itself changed their energies by up to 0.02 eV. DD-RSH-CAM wasn't run in that cell, and its energies at those charges are given the same changes. Any other charge takes the change of the nearest one that was repeated.", "As the Fermi level rises through the gap, the defect's charge goes from +1 to −1. (+1/−1) lies 1.32 eV above the valence-band top and 0.13 eV below the conduction-band bottom. It takes more than one electron at once (negative U), and there the charge 0 lies 0.13 eV higher by a hydrogen-like estimate.", "Counting from the valence-band top, the study from r²SCAN+rVV10's energies, in HSE06's gap of 1.4 eV, has (+1/−1) at 1.22 eV. That puts (+1/−1) 0.20 eV below HSE06's conduction-band bottom.", "At a charge of +1, it has 1 P at 1.43 Å. At a charge of −1, it has 3 In at 2.10 to 2.52 Å.", "The defect's own relaxation in DD-RSH-CAM gained 0.01 eV at +1, 0.00 eV at 0 and 0.01 eV at −1.", "From H₂ gas at 1000 K and 1 bar, whatever else that would form, H⁺ costs 0.87 eV with the Fermi level at the valence-band top."]}, "run_times": ["HSE06 single point, with a search for lower states, in our DFT code (54 atoms): 12 s on one H200.", "HSE06 relaxation, with a search for lower states, in our DFT code, 4 runs (54 to 55 atoms): 9 to 41 s each on one H200.", "HSE06 band edges of the host in our DFT code (2 atoms): 8 s on 16 vCPUs (AMD EPYC).", "DD-RSH-CAM single point, with a search for lower states, in our DFT code (54 atoms): 17 s on one H200.", "DD-RSH-CAM relaxation, with a search for lower states, in our DFT code, 4 runs (54 to 55 atoms): 11 to 28 s each on one H200.", "DD-RSH-CAM band edges of the host in our DFT code (2 atoms): 22 s on 16 vCPUs (AMD EPYC).", "HSE06 single point of a reference in our DFT code (2 atoms): 5 s on 8 vCPUs (AMD EPYC).", "DD-RSH-CAM single point of a reference in our DFT code (2 atoms): 7 s on 8 vCPUs (AMD EPYC).", "r²SCAN+rVV10 single point, with a search for lower states, in our DFT code, 3 runs (54 to 55 atoms): 37 to 52 s each on 8 vCPUs (AMD EPYC).", "r²SCAN+rVV10 single point of a reference in our DFT code (2 atoms): 4 s on 8 vCPUs (AMD EPYC).", "G₀W₀ of the host in our DFT code (2 atoms): 6 s on 16 vCPUs (AMD EPYC).", "G₀W₀ of a doped supercell in our DFT code, 2 runs (55 atoms): 77 to 222 s each on 16 vCPUs (AMD EPYC)."]}